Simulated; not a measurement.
{"series": "Capture at the levels of F_i in fluorite CaF₂", "what_changes": "the charge", "about": "These values are gathered from the members' own records, and the series may have further members that aren't given here. A pair of members is compared in the methods that have both. The methods disagree on it if two put it in opposite orders, each by more than any stated margin, and it's otherwise too close to tell if one is within that margin. Signs are counted likewise. A percentage is null where the mean size is within the margin. Agreement between methods doesn't show that they're right.", "quantities": [{"quantity": "the level above the valence band, in eV", "methods_and_checks": ["DFT, in supercells of 120 to 224 sites, with the screened hybrid HSE06, r²SCAN with 1/ε∞ of exact exchange (DD-r²SCAN), the middle-range hybrid HISS and plain r²SCAN. Each has its own band edges and its own curves, along the line between the two charges' minima. A small v is a vacancy. HSE06's levels passed their lab check, missing 55 measured ones, mostly in Si, Ge and GaN, by 0.13 eV on average (10% of the gap), while HISS's and r²SCAN's failed it. HSE06's differences within a host missed by 0.14 eV, nearly their own mean size, its only three in oxides were about 0.4 eV too shallow, and no gate oxide or silicon nitride was checked."], "members": [{"member": "(+1/0)", "note": "Its own record has further notes. It's outside the gap in r²SCAN.", "HSE06": 0.77, "DD-r²SCAN": 2.59, "HISS": 1.22, "r²SCAN": -0.15}, {"member": "(0/-1)", "HSE06": 1.98, "DD-r²SCAN": 4.15, "HISS": 2.56, "r²SCAN": 1.02}], "agreement": {"margin": 0.03, "all methods": {"on_each_member's_sign": {"agree": 1, "disagree": 1}, "on_each_pair's_order": {"agree": 1, "disagree": 0}}, "DD-r²SCAN against HSE06": {"on_each_member's_sign": {"agree": 2, "disagree": 0}, "on_each_pair's_order": {"agree": 1, "disagree": 0}, "mean_difference": 2.0, "mean_absolute_difference_as_percent_of_the_mean_size": 145.1, "mean_absolute_difference_in_changes_between_members_as_percent_of_their_mean_size": 28.9}, "HISS against HSE06": {"on_each_member's_sign": {"agree": 2, "disagree": 0}, "on_each_pair's_order": {"agree": 1, "disagree": 0}, "mean_difference": 0.515, "mean_absolute_difference_as_percent_of_the_mean_size": 37.5, "mean_absolute_difference_in_changes_between_members_as_percent_of_their_mean_size": 10.7}, "r²SCAN against HSE06": {"on_each_member's_sign": {"agree": 1, "disagree": 1}, "on_each_pair's_order": {"agree": 1, "disagree": 0}, "mean_difference": -0.94, "mean_absolute_difference_as_percent_of_the_mean_size": 68.4, "mean_absolute_difference_in_changes_between_members_as_percent_of_their_mean_size": 3.3}}}]}